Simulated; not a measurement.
{"formula": "CaScIr", "space_group": "P4/nmm", "property": "optical response and colour of a metal", "method": {"name": "r²SCAN", "program": "dft", "known_error": "In our tests on 21 metals, its reflectance near 633 nm missed the measured one by 4 percentage points in the median, but by 19 to 28 in copper, TiN and AuAl₂, and in an earlier test by 38 in VN."}, "notes": ["The spectrum is that of independent particles, without local fields or spin–orbit coupling. The free electrons' damping isn't calculated, but taken as 0.1 eV. The transitions between bands are smeared by 0.1 eV, and their lifetimes, which would smooth peaks and dips, are left out.", "A reflectance is a flat surface's at normal incidence, and the colour is that of its mirror reflection in daylight. They and ε are means over polarisations. The film is free-standing and has that mean ε, and the sunlight is AM1.5G. The sphere is far smaller than the wavelength, and a value for a range is a mean over photon energy. The dip is the lowest clear local minimum from 390 to 750 nm, and its place is only rough.", "The lowest plasmon is taken as the first energy at which ε₁ rises through zero with an ε₂ under 2, or under 5 if that zero is sharp. The strongest peak of energy loss can lie far higher. Over 8 eV ε₁ often grazes zero, so the plasmon can be many eV wide, and another zero could have counted. Its energy hasn't been tested against measurement."], "values": {"unscreened_plasma_energy_of_free_electrons_eV": 2.54, "least_unscreened_plasma_energy_over_polarisations_eV": 2.41, "polarisation_of_plasmon_and_onset": "none, as they are those of the mean ε", "lowest_plasmon_eV": 10.7, "interband_onset_eV": null, "reflectance_percent": {"450 nm": 41, "550 nm": 34, "633 nm": 58, "650 nm": 59}, "permittivity_at_633_nm": {"ε1": -6.2, "ε2": 10}, "dip_in_reflectance": {"wavelength_nm": 530, "reflectance_percent": 31}, "interband_ε2": {"0.5 eV": 39, "0.75 eV": 35, "1 eV": 32, "1.25 eV": 40, "1.5 eV": 32, "2 eV": 9.2, "3 eV": 12, "5 eV": 9.3}, "plasmonic_quality_−ε1/ε2_at_633_nm": 0.6, "colour_CIELAB": {"L*": 69, "a*": 19, "b*": 1, "C*": 19}, "sunlight_absorbed_by_an_opaque_piece_percent": 46, "daylight_through_a_10_nm_film_percent": 48, "width_of_hyperbolic_range_eV": 0.0, "absorption_of_a_small_sphere_in_water_um2_per_um3": {"400 to 700 nm": 20, "700 to 1350 nm": 4.7}, "mean_interband_ε2_from_800_to_2500_nm": 36}, "structure": {"origin_choice": 2, "cell": {"a": 4.365, "c": 7.334}, "sites": [["Ca", "2c", 0.25, 0.25, 0.3626], ["Sc", "2a", 0.75, 0.25, 0], ["Ir", "2c", 0.25, 0.25, 0.7886]], "relaxed_in": "r²SCAN", "starting_structure": "a calculated one from the Alexandria database"}, "ground_state": {"method": "r²SCAN", "program": "dft", "energy_above_hull_meV_per_atom": 59, "magnetic_order": "none"}, "notes_on_the_results": {"notes": ["The free electrons' plasma energy is 2.54 eV (2.6 across c and 2.4 along c). The mean ε₁ first rises through zero at 0.33 eV, but with an ε₂ of 45 that is too damped to count as a plasmon. The lowest zero that is sharp, or has little loss, is the plasmon at 10.70 eV.", "Up to 8 eV, the mean ε₂ of the transitions between bands has local peaks of 41 at 0.6 eV, 41 at 1.3 eV, 12 at 3.0 eV and 12 at 4.3 eV. It is already over 1 at 0.3 eV, the lowest energy that is looked at, so no onset is given. A clear window, in which it stays under 1 just above the plasmon, is looked for only where the plasmon lies under 5 eV.", "At 633 nm, by axis, ε is −4.6 + 10i across c and −9.3 + 11i along c. Depending on the polarisation, it reflects 54% across c and 66% along c, a contrast of 12 points.", "Between 0.5 and 5 eV, a small sphere of it in water absorbs with its most prominent peak at 2.17 eV, where its cross-section for each volume is 30 μm² per μm³ and ε is −3.5 + 6.1i for the polarisation that absorbs most. By 5 eV that cross-section has risen further, to 58. The sphere's plasmon needs ε₁ near −3.5 and a small ε₂.", "From 4.13 eV to 4.30 eV, ε₁ is negative for one polarisation and positive for another, and that is the widest of several such stretches. But to count as hyperbolic it has to be larger in size than ε₂ in both, and no such range is 0.05 eV wide. Within that stretch it comes nearest at 4.24 eV, where ε is 1.0 + 13i across c and −0.88 + 11i along c.", "The remaining notes are on the crystal's structure and ground state.", "Spin–orbit coupling takes the ground state's density of states at the Fermi level from 0.33 to 0.23 per eV per atom."]}, "run_times": {"this_property": ["r²SCAN single point with independent-particle optics (6 atoms, 392 k-points, 196-point k-mesh for the optics, 109 bands, k·p interpolation between the k-points): 54 s on 4 vCPUs (AMD EPYC)."]}}